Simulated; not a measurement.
{"material": "amorphous Ga₁O₁.₂₉N₀.₁₄ on monolayer MoTe₂", "family": "amorphous insulators on monolayer channels", "design": {"channel": "MoTe2", "host": "Ga", "guest": null, "share": 0.5, "nitrogen": 0.1}, "what": "one periodic stack of amorphous Ga₁O₁.₂₉N₀.₁₄ and monolayer MoTe₂, with two interfaces", "formula": "Ga70Mo12H8N10O94Te24", "method": "A stack is periodic, with one perfect trigonal prismatic sheet of 12 formula units between the two faces of a film of the insulator. The film was melted and quenched alone by the learned potential PET-MAD, with every mass set to 25 u, and four hydrogens on each face, which extra anions balance (two H₂O in an oxide). Restraints kept it within 21 Å, the anions apart, and each hydrogen on an anion near its face. That potential, with D3's dispersion, laid the sheet on the film and set the stack's height. Then r²SCAN+rVV10 relaxed its atoms for up to about eight steps at Γ, and r²SCAN at one other k-point lined up the sheet and the film's middle by the potentials at their atoms. The insulator's edges are medians over 6 cells of the glass alone, which PET-MAD quenched and r²SCAN relaxed. They are from PBE0 with 1/ε∞ of exact exchange, in one snapshot of PET-MAD's zero-point and 300 K vibrations. The sheet is cut from the 2H crystal, as r²SCAN+rVV10 relaxes that. Its edges are the free sheet's in HSE06, each moved as spin–orbit coupling moves r²SCAN's. The code is our DFT code, but for the crystal, the spin–orbit shifts and the glass's ε∞, which are VASP's.", "check_against_measurements": {"summary": "This method failed its check, against 20 barriers for holes by photoemission on MoS₂ and WS₂ of one or more layers. A change of insulator was 1.31 eV off (root mean square), where 0.5 was allowed and predicting no change gives 1.28. The values were 1.0 eV off, and the worst, one each of TiO₂ and ZnO, 2.5 eV. Three changes of channel on silica were 0.95 eV off, against 0.57. Six conduction edges by internal photoemission were from 0.4 eV too low to 1.4 eV too high. These figures are from before hydrogen was tethered to the anions in the melt. The channel's gap, which the barrier for electrons subtracts, is unchecked, as are the density, the permittivity and the bonds.", "properties": {}}, "caveats": ["The barriers rest on the dipoles of the film's faces, which the potential and the assumed amount of hydrogen set, and the standard errors leave that out. The potential feels no long-range field, and nothing keeps a film unpolarised. So a stack's barriers are for the film's middle, between faces whose own can differ by 2 eV. An insulator that is grown on a sheet may meet it quite differently, and its screening of the sheet's gap isn't included.", "A stack has a gap if r²SCAN gives it over 0.3 eV at its one k-point. The others are averaged in, and the mean is unsound if they are the majority.", "By our own rule, a cell is partly crystallised if its cations' strongest Bragg peak is over half a perfect crystal's. Glassy ones have 0.15 to 0.4 of it, and some lie between.", "The hybrid's gaps of these glasses can miss those of real films by about 2 eV either way. Silica's is 9.9 eV against a measured 8.9 (Afanas'ev and Stesmans, 2000).", "The quick quench leaves defects in some films, such as molecules of water, or silicon with under four anions."], "this_stack": {"electron_barrier_ev": -0.414, "hole_barrier_ev": 3.332, "r2scan_gap_at_one_k_point_ev": 1.013}, "mean_of_all_stacks": {"electron_barrier_ev": -0.488, "hole_barrier_ev": 3.404, "percent_with_a_gap": 93.75}, "partly_crystallised": false, "strongest_bragg_peak_of_the_cations": 0.195, "closest_pair_across_without_hydrogen": {"atoms": "Te–Ga", "angstrom": 2.78}, "hydrogens_on_no_anion": 0, "oxygens_with_two_or_more_hydrogens": 1, "quench_ps": 15.6, "structure_from_learned_potential": {"lattice_angstrom": [[12.271, 0.0, 0.0], [-6.135, 10.627, 0.0], [0.0, 0.0, 27.49]], "sites_fractional": [["Mo", 0.1675, 0.658, 0.0565], ["Te", 0.8357, 0.3248, 0.9924], ["Te", 0.8362, 0.3265, 0.1233], ["Mo", 0.3346, 0.9913, 0.0566], ["Te", 0.0017, 0.6581, 0.9907], ["Te", 0.0028, 0.6591, 0.1228], ["Mo", 0.1709, 0.1575, 0.0565], ["Te", 0.835, 0.822, 0.9918], ["Te", 0.8362, 0.8235, 0.1215], ["Mo", 0.3354, 0.4922, 0.0566], ["Te", 0.0041, 0.1593, 0.9921], ["Te", 0.0025, 0.1543, 0.1209], ["Mo", 0.4999, 0.8244, 0.0574], ["Te", 0.1682, 0.4909, 0.9913], ["Te", 0.1694, 0.4931, 0.1225], ["Mo", 0.5026, 0.3254, 0.0567], ["Te", 0.1689, 0.9909, 0.9907], ["Te", 0.1688, 0.9905, 0.1225], ["Mo", 0.6681, 0.6577, 0.057], ["Te", 0.3362, 0.3254, 0.9911], ["Te", 0.3366, 0.3261, 0.1215], ["Mo", 0.8339, 0.9894, 0.0562], ["Te", 0.5021, 0.6595, 0.9914], ["Te", 0.5017, 0.6585, 0.1227], ["Mo", 0.6686, 0.1598, 0.0579], ["Te", 0.3347, 0.8247, 0.9913], ["Te", 0.3323, 0.8241, 0.1221], ["Mo", 0.8365, 0.4929, 0.0572], ["Te", 0.5027, 0.1583, 0.9916], ["Te", 0.5006, 0.1581, 0.1227], ["Mo", 0.0031, 0.8244, 0.0567], ["Te", 0.6693, 0.492, 0.9914], ["Te", 0.669, 0.492, 0.1223], ["Mo", 0.0024, 0.3254, 0.0576], ["Te", 0.6653, 0.9923, 0.9928], ["Te", 0.668, 0.9914, 0.1219], ["O", 0.0816, 0.084, 0.6107], ["O", 0.5481, 0.4282, 0.4331], ["O", 0.099, 0.8814, 0.3131], ["Ga", 0.5947, 0.0871, 0.4362], ["O", 0.9733, 0.0782, 0.8386], ["O", 0.6749, 0.54, 0.8107], ["O", 0.663, 0.3889, 0.7231], ["O", 0.5651, 0.2158, 0.4109], ["O", 0.8715, 0.3802, 0.2772], ["O", 0.8461, 0.0698, 0.5628], ["N", 0.9622, 0.0315, 0.2745], ["O", 0.512, 0.8595, 0.7495], ["Ga", 0.0201, 0.7777, 0.7253], ["Ga", 0.9516, 0.4735, 0.3295], ["Ga", 0.803, 0.6266, 0.3333], ["O", 0.2514, 0.3999, 0.4955], ["O", 0.8688, 0.9228, 0.6458], ["O", 0.8473, 0.3825, 0.3841], ["O", 0.7314, 0.9097, 0.7325], ["Ga", 0.146, 0.5499, 0.817], ["O", 0.6251, 0.2448, 0.8184], ["O", 0.7137, 0.2481, 0.5515], ["O", 0.7416, 0.8822, 0.2227], ["O", 0.8626, 0.723, 0.3904], ["Ga", 0.787, 0.8125, 0.4162], ["Ga", 0.8094, 0.9763, 0.8472], ["Ga", 0.8681, 0.2435, 0.4048], ["Ga", 0.276, 0.1975, 0.6213], ["Ga", 0.0129, 0.8994, 0.6148], ["O", 0.313, 0.4718, 0.7123], ["O", 0.6113, 0.7305, 0.3956], ["Ga", 0.8953, 0.8188, 0.5076], ["O", 0.7899, 0.9619, 0.9123], ["O", 0.6569, 0.994, 0.6418], ["Ga", 0.4283, 0.8632, 0.5208], ["N", 0.3473, 0.2897, 0.5664], ["O", 0.2871, 0.423, 0.3921], ["Ga", 0.8532, 0.0563, 0.2266], ["O", 0.1205, 0.8609, 0.5772], ["Ga", 0.5894, 0.6988, 0.3265], ["Ga", 0.2628, 0.4957, 0.3317], ["O", 0.6443, 0.12, 0.7348], ["Ga", 0.1595, 0.3604, 0.7344], ["O", 0.0365, 0.2551, 0.6879], ["O", 0.99, 0.0119, 0.7318], ["Ga", 0.9472, 0.6651, 0.4299], ["O", 0.1919, 0.8769, 0.8633], ["O", 0.7934, 0.5181, 0.4483], ["Ga", 0.8613, 0.8496, 0.2592], ["O", 0.2419, 0.2107, 0.2298], ["O", 0.639, 0.7794, 0.5835], ["O", 0.0178, 0.6367, 0.6969], ["O", 0.1822, 0.2567, 0.774], ["O", 0.0872, 0.4503, 0.7612], ["O", 0.0303, 0.5871, 0.5694], ["Ga", 0.2922, 0.9436, 0.4661], ["O", 0.4588, 0.9856, 0.4731], ["Ga", 0.8441, 0.2255, 0.2824], ["Ga", 0.7434, 0.3261, 0.609], ["Ga", 0.0936, 0.7264, 0.5358], ["Ga", 0.51, 0.5198, 0.811], ["Ga", 0.0724, 0.0867, 0.791], ["Ga", 0.3993, 0.637, 0.7271], ["O", 0.5065, 0.6513, 0.7796], ["O", 0.9196, 0.938, 0.46], ["N", 0.8265, 0.7041, 0.7247], ["Ga", 0.125, 0.5816, 0.716], ["O", 0.4795, 0.5758, 0.4731], ["O", 0.1502, 0.7099, 0.2399], ["O", 0.4199, 0.5739, 0.5778], ["O", 0.2268, 0.0896, 0.7943], ["Ga", 0.4842, 0.7064, 0.4381], ["O", 0.9821, 0.2895, 0.5272], ["Ga", 0.2995, 0.4121, 0.5614], ["O", 0.4886, 0.7264, 0.6753], ["Ga", 0.0229, 0.174, 0.5601], ["O", 0.0186, 0.2563, 0.4314], ["O", 0.1131, 0.5098, 0.3526], ["Ga", 0.2926, 0.9702, 0.574], ["Ga", 0.6213, 0.8265, 0.7863], ["Ga", 0.0581, 0.1159, 0.6786], ["O", 0.2176, 0.8826, 0.7452], ["O", 0.6714, 0.4614, 0.3444], ["O", 0.9956, 0.7518, 0.4881], ["O", 0.4417, 0.8412, 0.2247], ["O", 0.4208, 0.9806, 0.7999], ["O", 0.4936, 0.3614, 0.2535], ["Ga", 0.5521, 0.6662, 0.5317], ["Ga", 0.265, 0.9688, 0.8098], ["O", 0.129, 0.5305, 0.6544], ["O", 0.9318, 0.7695, 0.2306], ["O", 0.3165, 0.2356, 0.4488], ["Ga", 0.5968, 0.0877, 0.8016], ["Ga", 0.2811, 0.9999, 0.6896], ["Ga", 0.1733, 0.614, 0.4079], ["O", 0.2847, 0.9999, 0.4054], ["O", 0.09, 0.9003, 0.6746], ["N", 0.7947, 0.5062, 0.6278], ["O", 0.2761, 0.6845, 0.7483], ["O", 0.4072, 0.155, 0.7225], ["Ga", 0.0967, 0.3845, 0.4792], ["Ga", 0.6184, 0.3727, 0.7898], ["Ga", 0.3664, 0.8659, 0.7448], ["O", 0.8821, 0.6944, 0.8668], ["Ga", 0.7433, 0.605, 0.5908], ["Ga", 0.9744, 0.5476, 0.6314], ["O", 0.3553, 0.7071, 0.4035], ["O", 0.0387, 0.6043, 0.8215], ["Ga", 0.5975, 0.9004, 0.2482], ["O", 0.2359, 0.1996, 0.6862], ["O", 0.1412, 0.3249, 0.595], ["O", 0.5152, 0.7885, 0.4981], ["O", 0.4703, 0.534, 0.3192], ["O", 0.2441, 0.5521, 0.8637], ["Ga", 0.0249, 0.1085, 0.4463], ["Ga", 0.2333, 0.2635, 0.3613], ["N", 0.5854, 0.8478, 0.3135], ["O", 0.67, 0.9871, 0.8219], ["Ga", 0.3813, 0.4149, 0.4461], ["Ga", 0.9497, 0.0696, 0.3401], ["Ga", 0.6943, 0.3869, 0.403], ["Ga", 0.4367, 0.8199, 0.35], ["Ga", 0.8395, 0.8623, 0.7093], ["O", 0.2802, 0.0415, 0.5145], ["Ga", 0.7341, 0.5473, 0.688], ["N", 0.8464, 0.1535, 0.3437], ["O", 0.1778, 0.3236, 0.3085], ["O", 0.9961, 0.8101, 0.7906], ["O", 0.7173, 0.0783, 0.2484], ["Ga", 0.3196, 0.2322, 0.7518], ["Ga", 0.1042, 0.2061, 0.2574], ["O", 0.4368, 0.4984, 0.8701], ["N", 0.9726, 0.2324, 0.2327], ["Ga", 0.6631, 0.5465, 0.4738], ["N", 0.7585, 0.1533, 0.4553], ["O", 0.4577, 0.3622, 0.7835], ["Ga", 0.7529, 0.94, 0.6054], ["O", 0.3209, 0.8554, 0.3239], ["Ga", 0.5749, 0.2132, 0.7064], ["Ga", 0.2702, 0.1863, 0.5131], ["O", 0.1088, 0.7248, 0.4013], ["Ga", 0.0466, 0.7462, 0.8436], ["O", 0.3153, 0.0715, 0.6269], ["O", 0.7442, 0.7206, 0.3027], ["N", 0.4155, 0.9262, 0.5785], ["O", 0.9405, 0.6165, 0.3153], ["Ga", 0.0497, 0.364, 0.6372], ["Ga", 0.1979, 0.8729, 0.3577], ["O", 0.6001, 0.196, 0.6419], ["O", 0.0872, 0.116, 0.382], ["O", 0.3381, 0.6522, 0.304], ["O", 0.7467, 0.8111, 0.8198], ["Ga", 0.5197, 0.0195, 0.6272], ["Ga", 0.5307, 0.6536, 0.6304], ["O", 0.0962, 0.1332, 0.5083], ["Ga", 0.302, 0.7554, 0.2637], ["O", 0.4086, 0.9517, 0.6835], ["O", 0.8192, 0.9412, 0.3747], ["O", 0.9007, 0.3632, 0.6333], ["Ga", 0.3995, 0.1833, 0.402], ["O", 0.6377, 0.5924, 0.6442], ["O", 0.7383, 0.7244, 0.4764], ["O", 0.6326, 0.5561, 0.5398], ["Ga", 0.8145, 0.7079, 0.8002], ["Ga", 0.0444, 0.7526, 0.2686], ["O", 0.2465, 0.7963, 0.5006], ["Ga", 0.8082, 0.1983, 0.5197], ["N", 0.3735, 0.2496, 0.3463], ["Ga", 0.6363, 0.974, 0.7076], ["O", 0.1028, 0.5286, 0.4622], ["O", 0.5618, 0.9676, 0.3872], ["Ga", 0.5023, 0.4045, 0.326], ["Ga", 0.7006, 0.9866, 0.3537], ["O", 0.8753, 0.7793, 0.5733], ["H", 0.532, 0.3098, 0.2468], ["H", 0.9872, 0.3016, 0.2088], ["H", 0.223, 0.1254, 0.225], ["H", 0.4027, 0.3068, 0.2457], ["H", 0.4773, 0.5754, 0.8887], ["H", 0.2979, 0.5153, 0.8588], ["H", 0.8363, 0.609, 0.8783], ["H", 0.8751, 0.0114, 0.924]]}, "structure_after_r2scan": {"lattice_angstrom": [[12.271, 0.0, 0.0], [-6.135, 10.627, 0.0], [0.0, 0.0, 27.49]], "sites_fractional": [["Mo", 0.1103, 0.5916, 0.0594], ["Te", 0.7753, 0.2564, 0.9943], ["Te", 0.775, 0.2583, 0.1267], ["Mo", 0.2732, 0.9203, 0.0604], ["Te", 0.9418, 0.591, 0.9949], ["Te", 0.9429, 0.5907, 0.1256], ["Mo", 0.1137, 0.0892, 0.0612], ["Te", 0.7744, 0.7523, 0.995], ["Te", 0.7736, 0.7527, 0.1259], ["Mo", 0.2728, 0.4207, 0.059], ["Te", 0.9429, 0.0896, 0.9976], ["Te", 0.9363, 0.0842, 0.122], ["Mo", 0.4385, 0.7574, 0.0602], ["Te", 0.1067, 0.4227, 0.9938], ["Te", 0.1109, 0.4271, 0.1245], ["Mo", 0.4414, 0.2574, 0.06], ["Te", 0.1091, 0.9235, 0.9945], ["Te", 0.1096, 0.9217, 0.1272], ["Mo", 0.6091, 0.5875, 0.0601], ["Te", 0.2746, 0.2546, 0.9938], ["Te", 0.2771, 0.2595, 0.1255], ["Mo", 0.7675, 0.9149, 0.0596], ["Te", 0.4416, 0.5905, 0.9952], ["Te", 0.4404, 0.5889, 0.1248], ["Mo", 0.6107, 0.091, 0.0605], ["Te", 0.2746, 0.7573, 0.9934], ["Te", 0.2736, 0.7552, 0.1263], ["Mo", 0.7746, 0.422, 0.0601], ["Te", 0.4416, 0.0889, 0.9953], ["Te", 0.4415, 0.0894, 0.1255], ["Mo", 0.9427, 0.7585, 0.0606], ["Te", 0.6081, 0.4217, 0.9942], ["Te", 0.6089, 0.422, 0.1257], ["Mo", 0.941, 0.2604, 0.0608], ["Te", 0.605, 0.9224, 0.9945], ["Te", 0.6057, 0.9214, 0.125], ["O", 0.095, 0.0995, 0.6095], ["O", 0.5595, 0.4453, 0.4324], ["O", 0.1171, 0.901, 0.3121], ["Ga", 0.6094, 0.103, 0.4351], ["O", 0.9825, 0.0871, 0.8399], ["O", 0.6837, 0.5555, 0.8088], ["O", 0.6733, 0.4047, 0.7218], ["O", 0.5801, 0.233, 0.411], ["O", 0.8901, 0.3939, 0.2763], ["O", 0.8608, 0.0857, 0.5616], ["N", 0.9738, 0.0421, 0.2731], ["O", 0.5264, 0.8775, 0.7476], ["Ga", 0.0329, 0.793, 0.7239], ["Ga", 0.9679, 0.4874, 0.3285], ["Ga", 0.8144, 0.6408, 0.3325], ["O", 0.2649, 0.4161, 0.4952], ["O", 0.8838, 0.9414, 0.6452], ["O", 0.861, 0.3951, 0.3829], ["O", 0.7434, 0.925, 0.7296], ["Ga", 0.1393, 0.5451, 0.8202], ["O", 0.6353, 0.2594, 0.815], ["O", 0.7265, 0.2568, 0.5518], ["O", 0.7531, 0.892, 0.2233], ["O", 0.876, 0.7399, 0.3894], ["Ga", 0.7999, 0.8284, 0.4152], ["Ga", 0.8182, 0.9876, 0.8488], ["Ga", 0.8821, 0.2561, 0.4027], ["Ga", 0.2864, 0.2123, 0.621], ["Ga", 0.0261, 0.9149, 0.6131], ["O", 0.3238, 0.4843, 0.7122], ["O", 0.6242, 0.7483, 0.3952], ["Ga", 0.9081, 0.8331, 0.5067], ["O", 0.764, 0.937, 0.9097], ["O", 0.6709, 0.0109, 0.6401], ["Ga", 0.4423, 0.88, 0.52], ["N", 0.3588, 0.3059, 0.5666], ["O", 0.2978, 0.4379, 0.3926], ["Ga", 0.8737, 0.0699, 0.22], ["O", 0.1333, 0.8782, 0.5749], ["Ga", 0.5999, 0.7152, 0.326], ["Ga", 0.281, 0.512, 0.3308], ["O", 0.657, 0.1361, 0.7334], ["Ga", 0.1697, 0.3724, 0.7339], ["O", 0.0479, 0.2676, 0.6868], ["O", 0.0019, 0.025, 0.7318], ["Ga", 0.9618, 0.6815, 0.4276], ["O", 0.2042, 0.8853, 0.8607], ["O", 0.8068, 0.5338, 0.4458], ["Ga", 0.8692, 0.8607, 0.259], ["O", 0.2573, 0.198, 0.2421], ["O", 0.6543, 0.7958, 0.5828], ["O", 0.0287, 0.6501, 0.6969], ["O", 0.1904, 0.2683, 0.7739], ["O", 0.0978, 0.4623, 0.7608], ["O", 0.0452, 0.6053, 0.5698], ["Ga", 0.3072, 0.9608, 0.4655], ["O", 0.4732, 0.0011, 0.472], ["Ga", 0.8663, 0.2394, 0.2786], ["Ga", 0.7568, 0.3407, 0.6082], ["Ga", 0.1067, 0.7418, 0.5344], ["Ga", 0.5187, 0.5355, 0.8094], ["Ga", 0.082, 0.0987, 0.7918], ["Ga", 0.4102, 0.6509, 0.7255], ["O", 0.5187, 0.6681, 0.7775], ["O", 0.9342, 0.9531, 0.4596], ["N", 0.8388, 0.7188, 0.723], ["Ga", 0.1364, 0.5965, 0.7171], ["O", 0.4916, 0.593, 0.4725], ["O", 0.1594, 0.7178, 0.2434], ["O", 0.4354, 0.5901, 0.5766], ["O", 0.237, 0.1016, 0.7936], ["Ga", 0.4981, 0.7246, 0.4378], ["O", 0.9969, 0.3067, 0.5259], ["Ga", 0.3129, 0.4294, 0.5607], ["O", 0.5001, 0.7398, 0.6737], ["Ga", 0.0377, 0.1915, 0.5589], ["O", 0.0318, 0.2705, 0.4307], ["O", 0.129, 0.5258, 0.3521], ["Ga", 0.3058, 0.9869, 0.5731], ["Ga", 0.635, 0.8435, 0.7841], ["Ga", 0.0672, 0.1268, 0.6779], ["O", 0.2302, 0.898, 0.743], ["O", 0.683, 0.4754, 0.3435], ["O", 0.0056, 0.7629, 0.4871], ["O", 0.455, 0.8614, 0.2257], ["O", 0.4331, 0.9954, 0.798], ["O", 0.4919, 0.3766, 0.2543], ["Ga", 0.5675, 0.683, 0.5305], ["Ga", 0.2771, 0.9816, 0.8084], ["O", 0.14, 0.5438, 0.6553], ["O", 0.9358, 0.7723, 0.2344], ["O", 0.331, 0.2527, 0.449], ["Ga", 0.6092, 0.1019, 0.8004], ["Ga", 0.2952, 0.0167, 0.6887], ["Ga", 0.189, 0.6313, 0.4066], ["O", 0.299, 0.0179, 0.4053], ["O", 0.1007, 0.9139, 0.6728], ["N", 0.8084, 0.5206, 0.6267], ["O", 0.291, 0.7018, 0.7448], ["O", 0.4192, 0.1712, 0.7216], ["Ga", 0.1113, 0.4008, 0.4774], ["Ga", 0.6272, 0.3885, 0.7886], ["Ga", 0.3797, 0.881, 0.7428], ["O", 0.893, 0.7104, 0.8646], ["Ga", 0.7565, 0.6186, 0.5897], ["Ga", 0.9882, 0.5621, 0.6315], ["O", 0.37, 0.7266, 0.4035], ["O", 0.0467, 0.6163, 0.8179], ["Ga", 0.615, 0.918, 0.2456], ["O", 0.2451, 0.2113, 0.686], ["O", 0.1547, 0.3413, 0.5945], ["O", 0.5307, 0.8063, 0.4979], ["O", 0.4798, 0.5495, 0.3215], ["O", 0.2285, 0.5373, 0.8678], ["Ga", 0.0389, 0.1231, 0.4453], ["Ga", 0.2454, 0.2792, 0.3611], ["N", 0.5996, 0.8656, 0.3119], ["O", 0.6851, 0.0046, 0.82], ["Ga", 0.3953, 0.4324, 0.445], ["Ga", 0.9624, 0.0815, 0.3384], ["Ga", 0.7108, 0.4012, 0.4007], ["Ga", 0.4522, 0.8377, 0.3489], ["Ga", 0.8524, 0.8773, 0.7088], ["O", 0.2966, 0.0595, 0.5138], ["Ga", 0.7467, 0.5616, 0.6869], ["N", 0.8622, 0.1683, 0.3415], ["O", 0.1957, 0.341, 0.3078], ["O", 0.0078, 0.8229, 0.7889], ["O", 0.74, 0.0943, 0.2438], ["Ga", 0.3289, 0.2452, 0.7516], ["Ga", 0.1212, 0.2148, 0.2579], ["O", 0.4379, 0.5099, 0.8667], ["N", 0.9973, 0.2476, 0.2323], ["Ga", 0.6775, 0.5621, 0.4721], ["N", 0.7731, 0.1675, 0.4541], ["O", 0.4669, 0.3776, 0.7818], ["Ga", 0.7672, 0.9566, 0.6045], ["O", 0.3363, 0.8737, 0.3239], ["Ga", 0.5874, 0.2293, 0.706], ["Ga", 0.2847, 0.2031, 0.5127], ["O", 0.1253, 0.7436, 0.401], ["Ga", 0.0562, 0.7579, 0.842], ["O", 0.3268, 0.087, 0.626], ["O", 0.7524, 0.7329, 0.3034], ["N", 0.4293, 0.944, 0.5775], ["O", 0.9539, 0.6304, 0.3181], ["Ga", 0.0624, 0.3785, 0.637], ["Ga", 0.2142, 0.8911, 0.3572], ["O", 0.6131, 0.2129, 0.6413], ["O", 0.1001, 0.1307, 0.3811], ["O", 0.3533, 0.6694, 0.3041], ["O", 0.7618, 0.8277, 0.8158], ["Ga", 0.5342, 0.0375, 0.6259], ["Ga", 0.5454, 0.6694, 0.6292], ["O", 0.1104, 0.1495, 0.5075], ["Ga", 0.3161, 0.7722, 0.2637], ["O", 0.4231, 0.9694, 0.6819], ["O", 0.8324, 0.958, 0.3748], ["O", 0.9134, 0.3773, 0.6325], ["Ga", 0.4143, 0.2009, 0.4024], ["O", 0.6507, 0.6062, 0.6427], ["O", 0.7508, 0.74, 0.4756], ["O", 0.6473, 0.5713, 0.5383], ["Ga", 0.8254, 0.7219, 0.7982], ["Ga", 0.0559, 0.7651, 0.2702], ["O", 0.2604, 0.8131, 0.5], ["Ga", 0.8233, 0.2124, 0.5183], ["N", 0.3868, 0.2666, 0.3473], ["Ga", 0.6503, 0.992, 0.7061], ["O", 0.1181, 0.5456, 0.461], ["O", 0.5778, 0.9868, 0.3855], ["Ga", 0.5138, 0.4199, 0.3252], ["Ga", 0.7153, 0.0033, 0.3515], ["O", 0.8879, 0.7937, 0.5725], ["H", 0.5492, 0.3615, 0.2353], ["H", 0.02, 0.322, 0.2099], ["H", 0.2431, 0.12, 0.2567], ["H", 0.4026, 0.304, 0.2489], ["H", 0.4743, 0.5827, 0.8877], ["H", 0.2903, 0.5102, 0.8617], ["H", 0.8448, 0.6303, 0.8807], ["H", 0.8049, 0.8912, 0.9201]]}, "definitions": "The barrier for holes is the channel's valence edge less the insulator's, and that for electrons is the insulator's conduction edge less the channel's. By our own rule, the glass's valence edge passes over one filled level for every 20 anions, which in oxides usually puts it 0.2 to 0.7 eV under the highest, and with nitrogen can put it further. Its conduction edge passes over up to as many empty levels that are spread over fewer than ten atoms.", "run_times": ["r²SCAN and HSE06 on the channel in our DFT code, 2 runs (3 to 12 atoms): 17 to 235 s each on 16 vCPUs (AMD EPYC, Intel Xeon).", "melt, quench and vibrations of the glass with PET-MAD, 6 runs (124 atoms): 2,705 to 3,780 s each on 4 vCPUs (AMD EPYC).", "r²SCAN relaxation of the glass in our DFT code, 6 runs (124 atoms): 162 to 2,187 s each on 16 vCPUs (AMD EPYC, Intel Xeon).", "levels of the glass in our DFT code, once with HSE06 and twice with dielectric-dependent PBE0, 6 runs (124 atoms): 413 to 1,172 s each on 16 vCPUs (AMD EPYC, Intel Xeon).", "melt and quench of the film with PET-MAD, 16 runs (182 atoms): 3,112 to 6,368 s each on 4 vCPUs (AMD EPYC).", "relaxation of the sheet on the film with PET-MAD and D3, 16 runs (218 atoms): 325 to 1,156 s each on 4 vCPUs (AMD EPYC, Intel Xeon).", "r²SCAN+rVV10 relaxation of the stack in our DFT code, 16 runs (218 atoms): 138 to 274 s each on 16 vCPUs (AMD EPYC, Intel Xeon)."]}